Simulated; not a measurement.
{"formula": "Li3Fe2O6", "space_group": "C2/m", "property": "plasma frequency and Fermi velocity", "method": {"name": "r²SCAN+U (U = 2.5 eV on Fe)", "program": "The DFT code and BoltzTraP2 26.3.1", "known_error": "In our tests on 28 metals, its plasma frequencies missed the measured ones by 13% in the median and were mostly too high, most of all in the magnets Fe and FeSn, at 1.7 and 2.6 times the measured."}, "notes": ["BoltzTraP2 interpolated the bands from 845 irreducible k-points. The sums over the Fermi surface are at 300 K, without spin–orbit coupling. The plasma frequency is Drude's, unscreened. All electrons are taken to have one mean free path λ, which isn't calculated. Correlations that make electrons heavier are left out.", "These figures depend on the U, and this method can leave a real Mott insulator metallic.", "These are the figures of the magnetic order that is given, and can change much with that order.", "The remaining notes are on the crystal's structure and ground state.", "r²SCAN+U can choose the wrong magnetic order, or give one to a crystal that really has none."], "caution": "Some of these results are doubtful; see the notes after them.", "structure": {"cell": {"a": 4.947, "b": 8.61, "c": 4.951, "beta": 108.85}, "sites": [["Li", "2a", 0, 0, 0], ["Li", "4g", 0, 0.3516, 0], ["Fe", "4h", 0, 0.1692, 0.5], ["O", "4i", 0.2059, 0, 0.731], ["O", "8j", 0.224, 0.1887, 0.2683]], "relaxed_in": "r²SCAN+U (U = 2.5 eV on Fe)", "starting_structure": "a calculated one from the Alexandria database"}, "values": {"plasma_frequency_eV": 0.26, "rms_fermi_velocity_1e5_m_per_s": 0.88, "resistivity_times_mean_free_path_1e-16_ohm_m2": 698, "lowest_plasma_frequency_eV": 0.19, "highest_plasma_frequency_eV": 0.3, "resistivity_times_mean_free_path_along_best_axis_1e-16_ohm_m2": 533, "resistivity_times_mean_free_path_along_worst_axis_1e-16_ohm_m2": null}, "ground_state": {"method": "r²SCAN+U", "program": "dft", "energy_above_hull_meV_per_atom": 90, "magnetic_order": "antiferromagnetic"}, "notes_on_the_results": {"notes": ["The plasma frequency is 0.30 eV at 4° from [101], 0.28 along b and 0.19 at 3° from [10−1], with a root mean square of 0.26. On their own k-mesh, these sums have 0.030 states per eV and atom at the Fermi level.", "The resistivity times λ is 533 × 10⁻¹⁶ Ω m² at 3° from [101], 679 along b and 1100 at 3° from [10−1], with a harmonic mean of 698. A product of over 999 isn't given as a value, since it is only rough, and the k-mesh's noise can make it far too low.", "A plasma frequency under 0.2 eV may be mostly the k-mesh's noise.", "In this method it has few carriers, whose number rests on a slight overlap of the bands, so these figures are only rough.", "The remaining notes are on the crystal's structure and ground state.", "Another structure of this formula, one from the Materials Project in space group P1, lies 5 meV per atom below the crystal.", "Against the structure on which the magnetic orders were first compared, the lowest one's relaxation strains the crystal by up to 1.4%.", "The crystal comes out as a metal with its U, which suits insulators: a U favours moments, and an order of charges or orbitals that would open a gap can be missed."]}, "run_times": {"this_property": ["r²SCAN+U single point with band energies, 6 runs (22 atoms, 500 k-points, spin-polarised): from 54 s (bands at 423 k-points) to 1.9 min (bands at 320 k-points) on 16 vCPUs (Intel Xeon), summing to 7.2 min.", "BoltzTraP2, band interpolation and Boltzmann transport, 3 runs (22 atoms, 6 bands): from 2 s (126 irreducible k-points) to 5 s (845 irreducible k-points) on 4 vCPUs (Intel Xeon), summing to 10 s.", "Together these used 1.9 vCPU-hours."]}}